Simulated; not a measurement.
{"series": "Guests put into the same voids of amorphous Ta₄N, in which only the guest changes", "guest": "Ti", "host": "amorphous Ta₄N", "what": "One extra Ti atom, put in turn into each cell's roomiest void and the roomiest that lies 4.5 Å or more from that, and the lowest way that was found out of the place in which it comes to rest. That can be the site of a host atom, which it has pushed away. These are single hops, often uphill or with neighbours moving too, and not a path across the film.", "method": "Plane-wave PAW DFT in our DFT code, in neutral cells at the host's own lattice, with a Gaussian smearing of 0.1 eV and no vibrational terms. r²SCAN relaxed the atoms to about 0.025 eV/Å, and ran climbing-image elastic bands to 0.06, at the one k-point (¼, ¼, ¼) and without the program's default test that a top has only one unstable direction. Its energies are single points with a search for lower electronic states, on a shifted 2×2×2 mesh, with a smooth cutoff centred on 510 eV, and are extrapolated to no smearing. PBEsol and RPBE have the same structures, scaled to the host's volume in that functional, with no relaxation or search of their own, so a very low barrier can come out negative. They start from r²SCAN's state, or for a foreign guest from V to Ni afresh, with a moment on it.", "search": "The learned potential PET-MAD-S 1.6 let the guest fall, up to six times, to any lower state that it found within 2 Å or behind a barrier under 0.3 eV. It then pulled it in up to 16 directions until it rested in a well 2 Å or more away, and relaxed up to six of those paths. r²SCAN ran up to four of the lowest. From r²SCAN's start, another learned potential then made bands to up to 32 points around the guest, and r²SCAN ran up to three of the lowest. Where r²SCAN met a lower start, both searches proposed again from there, for up to six rounds in all. r²SCAN's lowest band from the last start that moves the guest 1.8 Å or more is given, with any that ends in a well preferred. In 3 of the voids a like guest's result pointed to a much lower path or site, so its path, or its whole structure with this guest in its place, was tried too, with more rounds from any lower start. ", "definitions": "The solution energy is the cell's with the guest, less the host's and that of an atom of the guest's element. Where the host relaxed to a lower state once the guest was taken out, that state is the reference (host_settled_by_eV). The barrier is the path's top over its start, and the top over the element is the sum of those two. Any settling of the glass along the path counts in its top and end. An element's reference is its crystal, relaxed in each functional: hexagonal close-packed Ti. A rate is (kT/h) exp(−barrier/kT), with that prefactor assumed, for a guest that is already at the start. It ignores the hop back, and so is no rate of diffusion. Neighbours lie within 0.45 Å of the sum of the two covalent radii. Charges and volumes are Bader's, and are null where the program warned of unstable basins at or beside the guest, and for Be, whose charges proved erratic. Moments are Hirshfeld's, and in a host that is otherwise no magnet a small one on the cell alone may be an artefact. atoms_near lists those within 3.6 Å of the guest, by their x, y and z from it in Å. band is at the one k-point, and gives each image's distance of the guest from its start in Å, and its energy in eV. Of the other bands, an unfinished one was usually stopped as too high, so its top is no saddle, and one to no well ends under 0.05 eV below its top. band's_warnings are the program's own codes. estimated_change_at_a_relaxed_volume_eV comes from the pressures and the bulk modulus, and isn't included in any value.", "lab_check": "This missed its check. It rests on three loose measurements of Cu's activation energy, with a mark of 25% on average. The last probably includes the energy of solution, and our mean top over the element is 58% under it. We found no value that we could use for amorphous Ta–N, Ta–Si–N, Ti–Si–N, W–N or a carbide. In 32 scored cases in metallic glasses the same barrier was on average 53% off, and too low in all. So these single hops' barriers and rates shouldn't be taken for those of long-range diffusion. No solution energy was checked.", "known_errors": "Sites differ, so in nitrides and carbides a case's mean solution energy has a standard error of about 0.24 eV (34% of its typical size), and its mean barrier one of 0.23 eV (18%). In other hosts those are 0.16 eV (26%) and 0.18 eV (16%). A missed path leaves a barrier too high, and a missed site leaves a solution energy too high and usually its barrier too low. A settling of the glass that no run exposed counts as binding, and leaves a solution energy too low. The later rounds of the search lowered the first round's top by over 0.1 eV in 161 of 791 voids. In 5% of hops the motion across the top is chiefly the host's, so the barrier of the guest's own step may differ. In 15 cases, a search twice as hard from another seed moved 90 solution energies by a mean of 0.24 eV (31% of their mean size): 22 down and 14 up by over 0.1 eV, and at worst by 2.0. It moved 88 barriers by a mean of 0.29 eV (22% of their mean size): 22 down and 24 up by over 0.1 eV, and at worst by 2.5. It moved those 15 cases' mean barriers by a mean of 0.16 eV (12% of their mean size). Going from the one k-point to the mesh moved 1309 barriers of voids and vacancies by a mean of 0.05 eV (5% of their mean size), and a 3×3×3 mesh then moved 16 voids' barriers by a mean of 0.02 eV (1% of their mean size). VASP's r²SCAN, on the same structures, differed from 23 barriers by a mean of 0.005 eV (0.5% of their mean size). The test of a top's order left 13 voids' barriers unchanged, 12 of them in metallic glasses. Three more, in trial cells of nitrides, gave no comparison, as the repeat found a lower start. No larger cell was tried.", "the_host": {"cells": "3 periodic cells with no surface, chosen from four or five for a low energy and no strong Bragg peak, though so small a cell can be partly ordered or demixed. Learned potentials quenched them from the melt (NEP89, under 1 GPa, at about 200 K/ps; PET-MAD-S 1.6 at about 300 K/ps), with springs to keep hot anions from pairing. The learned PET-MAD-S 1.6 annealed each briefly and kept whichever of 650 or more local disturbances, swaps of unlike atoms among them, lowered it, and r²SCAN relaxed it to about zero stress. Such a glass can still settle further, and a deposited film can be more porous, less pure or crystalline.", "atoms_in_a_cell": {"N": 20, "Ta": 80}, "in_r²SCAN_without_spin": {"density_g_cm3": 15.5, "one_cell's_rough_bulk_modulus_GPa": 220, "states_at_the_Fermi_level_per_eV_and_atom": 0.56, "mean_Bader_charges_e": {"N": -1.79, "Ta": 0.45}}}, "over_the_voids": {"solution_energy_eV": {"count": 6, "mean": {"r²SCAN": -0.64, "PBEsol": -0.69, "RPBE": -0.5}, "r²SCAN's_range": [-0.87, -0.37], "r²SCAN's_standard_error": 0.08, "methods'_agreement_beyond_0.05_eV": {"on_each_member's_sign": {"agree": 6, "disagree": 0}, "on_each_pair's_order": {"agree": 9, "disagree": 3, "too_close_to_tell": 3}}}, "barrier_eV": {"count": 6, "mean": {"r²SCAN": 2.43, "PBEsol": 2.39, "RPBE": 2.2}, "r²SCAN's_range": [2.97], "r²SCAN's_standard_error": 0.17, "methods'_agreement_beyond_0.05_eV": {"on_each_member's_sign": {"agree": 6, "disagree": 0}, "on_each_pair's_order": {"agree": 14, "disagree": 1}}}, "top_over_the_element_eV": {"count": 6, "mean": {"r²SCAN": 1.79, "PBEsol": 1.7, "RPBE": 1.7}, "r²SCAN's_range": [2.17], "r²SCAN's_standard_error": 0.12, "methods'_agreement_beyond_0.05_eV": {"on_each_member's_sign": {"agree": 6, "disagree": 0}, "on_each_pair's_order": {"agree": 9, "disagree": 2, "too_close_to_tell": 4}}}}, "voids": [{"cell": 1, "end_over_start_eV": {"PBEsol": 0.73, "RPBE": 0.54}, "log10_of_the_hop's_rate_per_s": {"100 °C": {"r²SCAN": -10.7, "PBEsol": -9.4, "RPBE": -7.8, "spread": 2.9}, "400 °C": {"r²SCAN": 0.1, "PBEsol": 0.8, "RPBE": 1.7, "spread": 1.6}}, "in_r²SCAN": {"start's_distance_from_the_void_Å": 0.4, "at_the_start": {"neighbours": {"N": {"count": 3, "shortest_Å": 1.97, "mean_Å": 2.16}, "Ta": {"count": 12, "shortest_Å": 2.55, "mean_Å": 3.06}}, "charge_e": 1.23, "volume_Å³": 9.8, "moment_μB": 0.0, "atoms_near": "N -1.96 0.07 0.02; N 0.15 -0.13 -2.21; N 0.24 0.78 2.16; Ta 1.97 -0.73 -1.45; Ta 0.79 2.42 0.58; Ta 0.44 -1.36 2.44; Ta -1.99 -2.03 0.39; Ta -1.89 2.16 -0.32; Ta 0.85 -2.88 0.02; Ta -1.97 0.36 2.37; Ta -1.91 0.02 -2.46; Ta 0.44 2.04 -2.33; Ta -0.29 -2.29 -2.46; N -1.63 -1.80 2.52; Ta 2.40 0.75 2.46"}, "host_atoms_displaced_over_1_Å_at_the_start": {}, "rise_in_the_cell's_pressure_on_insertion_GPa": 1.84, "estimated_change_at_a_relaxed_volume_eV": {"solution_energy": -0.07, "barrier": -0.04}, "at_the_top": {"neighbours": {"N": {"count": 3, "shortest_Å": 2.05, "mean_Å": 2.12}, "Ta": {"count": 11, "shortest_Å": 2.5, "mean_Å": 3.04}}, "charge_e": 1.29, "volume_Å³": 9.9, "moment_μB": 0.0}, "moving_most_across_the_top": "Ta, 2.5 Å from the guest", "at_the_end": {"neighbours": {"N": {"count": 3, "shortest_Å": 2.14, "mean_Å": 2.15}, "Ta": {"count": 11, "shortest_Å": 2.8, "mean_Å": 3.1}}, "charge_e": 1.38, "volume_Å³": 10.6, "moment_μB": 0.0}, "jump_Å": 2.59, "neighbours_left_behind": 8, "other_atoms_that_moved_over_1_Å": ["Ta 2.6", "Ta 1.7", "Ta 1.2"], "band": [[0.0, 0.0], [0.3, 0.52], [0.9, 1.18], [1.1, 1.5], [1.7, 1.4], [1.9, 1.26], [2.1, 1.63], [2.3], [2.4, 1.65], [2.5, 0.97], [2.6, 0.75]], "other_bands'_tops_eV": ["2.73", "2.22 (unfinished)", "2.54 (unfinished)", "2.58 (unfinished)", "2.58 (unfinished)"], "moved_with_spin": false, "rise_in_the_cell's_pressure_from_start_to_top_GPa": 0.45}}, {"cell": 1, "solution_energy_eV": {"r²SCAN": -0.87, "PBEsol": -0.93, "RPBE": -0.71}, "barrier_eV": {"r²SCAN": 2.67, "PBEsol": 2.57, "RPBE": 2.47}, "top_over_the_element_eV": {"r²SCAN": 1.8, "PBEsol": 1.64, "RPBE": 1.76}, "end_over_start_eV": {"r²SCAN": 1.66, "PBEsol": 1.53, "RPBE": 1.45}, "log10_of_the_hop's_rate_per_s": {"100 °C": {"r²SCAN": -23.2, "PBEsol": -21.8, "RPBE": -20.5, "spread": 2.7}, "400 °C": {"r²SCAN": -6.8, "PBEsol": -6.1, "RPBE": -5.4, "spread": 1.4}}, "in_r²SCAN": {"start's_distance_from_the_void_Å": 0.9, "at_the_start": {"neighbours": {"N": {"count": 1, "shortest_Å": 2.42, "mean_Å": 2.42}, "Ta": {"count": 13, "shortest_Å": 2.68, "mean_Å": 3.06}}, "charge_e": 1.02, "volume_Å³": 11.5, "moment_μB": 0.0}, "host_atoms_displaced_over_1_Å_at_the_start": {"N": 1, "Ta": 2}, "rise_in_the_cell's_pressure_on_insertion_GPa": 1.24, "estimated_change_at_a_relaxed_volume_eV": {"solution_energy": -0.03, "barrier": -0.05}, "at_the_top": {"neighbours": {"N": {"count": 2, "shortest_Å": 2.06, "mean_Å": 2.21}, "Ta": {"count": 9, "shortest_Å": 2.68, "mean_Å": 2.9}}, "charge_e": 1.12, "volume_Å³": 11.5, "moment_μB": 0.0}, "moving_most_across_the_top": "the guest", "at_the_end": {"neighbours": {"N": {"count": 2, "shortest_Å": 2.01, "mean_Å": 2.1}, "Ta": {"count": 13, "shortest_Å": 2.68, "mean_Å": 3.1}}, "charge_e": 1.17, "volume_Å³": 10.6, "moment_μB": 0.0}, "jump_Å": 2.79, "neighbours_left_behind": 6, "other_atoms_that_moved_over_1_Å": ["Ta 2.6", "Ta 2.2", "N 1.2", "N 1.1"], "band": [[0.0, 0.0], [0.2, 0.5], [0.4, 0.49], [0.5, 0.54], [0.8, 0.88], [1.4, 1.65], [1.9, 2.57], [2.4, 2.07], [2.7, 1.92], [2.8, 1.74], [2.8, 1.54]], "other_bands'_tops_eV": ["2.93 (unfinished)", "4.27 (unfinished)", "4.38 (unfinished)", "5.57 (unfinished)"], "moved_with_spin": false, "rise_in_the_cell's_pressure_from_start_to_top_GPa": 0.72}}, {"cell": 2, "solution_energy_eV": {"r²SCAN": -0.37, "PBEsol": -0.63, "RPBE": -0.3}, "barrier_eV": {"r²SCAN": 2.26, "PBEsol": 2.39, "RPBE": 2.06}, "top_over_the_element_eV": {"r²SCAN": 1.9, "PBEsol": 1.77, "RPBE": 1.77}, "end_over_start_eV": {"r²SCAN": -0.25, "PBEsol": 0.12, "RPBE": -0.26}, "log10_of_the_hop's_rate_per_s": {"100 °C": {"r²SCAN": -17.7, "PBEsol": -19.5, "RPBE": -15.0, "spread": 4.5}, "400 °C": {"r²SCAN": -3.8, "PBEsol": -4.8, "RPBE": -2.3, "spread": 2.5}}, "in_r²SCAN": {"start's_distance_from_the_void_Å": 0.3, "at_the_start": {"neighbours": {"N": {"count": 3, "shortest_Å": 1.96, "mean_Å": 2.03}, "Ta": {"count": 10, "shortest_Å": 2.58, "mean_Å": 2.96}}, "charge_e": 1.24, "volume_Å³": 9.6, "moment_μB": 0.0}, "host_atoms_displaced_over_1_Å_at_the_start": {}, "rise_in_the_cell's_pressure_on_insertion_GPa": 1.56, "estimated_change_at_a_relaxed_volume_eV": {"solution_energy": -0.06, "barrier": -0.17}, "at_the_top": {"neighbours": {"N": {"count": 2, "shortest_Å": 2.06, "mean_Å": 2.08}, "Ta": {"count": 11, "shortest_Å": 2.59, "mean_Å": 2.96}}, "charge_e": 1.07, "volume_Å³": 10.6, "moment_μB": 0.0}, "moving_most_across_the_top": "N, 2.1 Å from the guest", "at_the_end": {"neighbours": {"N": {"count": 2, "shortest_Å": 1.99, "mean_Å": 2.11}, "Ta": {"count": 12, "shortest_Å": 2.78, "mean_Å": 3.1}}, "charge_e": 1.24, "volume_Å³": 10.7, "moment_μB": 0.0}, "jump_Å": 2.63, "neighbours_left_behind": 6, "other_atoms_that_moved_over_1_Å": ["Ta 2.7", "Ta 2.1"], "band": [[0.0, 0.0], [0.3, 0.55], [0.8, 0.97], [0.8, 0.62], [1.3, 1.57], [1.6, 2.12], [1.9, 1.69], [2.0, 1.97], [2.2, 1.6], [2.4, 0.04], [2.6, -0.32]], "other_bands'_tops_eV": ["2.95", "3.42", "3.44", "3.48", "3.43 (unfinished)", "3.43 (unfinished)"], "moved_with_spin": false, "rise_in_the_cell's_pressure_from_start_to_top_GPa": 1.57}}, {"cell": 2, "solution_energy_eV": {"r²SCAN": -0.56, "PBEsol": -0.53}, "barrier_eV": {"r²SCAN": 2.35, "PBEsol": 2.22, "RPBE": 2.17}, "top_over_the_element_eV": {"r²SCAN": 1.79, "PBEsol": 1.69, "RPBE": 1.72}, "end_over_start_eV": {"r²SCAN": 2.03, "PBEsol": 1.84, "RPBE": 1.82}, "log10_of_the_hop's_rate_per_s": {"100 °C": {"r²SCAN": -18.8, "PBEsol": -17.1, "RPBE": -16.4, "spread": 2.4}, "400 °C": {"r²SCAN": -4.4, "PBEsol": -3.5, "RPBE": -3.1, "spread": 1.3}}, "in_r²SCAN": {"start's_distance_from_the_void_Å": 0.3, "at_the_start": {"neighbours": {"Ta": {"count": 11, "shortest_Å": 2.55, "mean_Å": 2.86}}, "charge_e": 0.66, "volume_Å³": 11.3, "moment_μB": 0.0}, "host_atoms_displaced_over_1_Å_at_the_start": {}, "rise_in_the_cell's_pressure_on_insertion_GPa": 1.89, "estimated_change_at_a_relaxed_volume_eV": {"solution_energy": -0.08, "barrier": -0.08}, "at_the_top": {"neighbours": {"N": {"count": 1, "shortest_Å": 2.46, "mean_Å": 2.46}, "Ta": {"count": 13, "shortest_Å": 2.47, "mean_Å": 3.13}}, "charge_e": 0.91, "volume_Å³": 11.9, "moment_μB": 0.0, "atoms_near": "N 1.00 -1.91 -1.18; Ta -0.87 -2.31 0.03; Ta 2.13 1.33 -0.29; Ta -1.09 1.42 -2.25; Ta -0.11 2.90 0.26; Ta 1.10 -1.55 2.27; Ta -2.62 1.58 0.09; Ta -0.02 -1.19 -2.83; Ta -2.47 -0.41 1.96; Ta 1.58 1.46 2.41; Ta -2.95 -1.09 -1.32"}, "moving_most_across_the_top": "Ta, 2.5 Å from the guest", "at_the_end": {"neighbours": {"N": {"count": 1, "shortest_Å": 2.2, "mean_Å": 2.2}, "Ta": {"count": 13, "shortest_Å": 2.81, "mean_Å": 3.1}}, "charge_e": 1.16, "volume_Å³": 11.8, "moment_μB": 0.0}, "jump_Å": 2.35, "neighbours_left_behind": 5, "other_atoms_that_moved_over_1_Å": ["Ta 2.8", "Ta 1.9"], "band": [[0.0, 0.0], [0.3, 0.18], [0.5, 0.73], [0.7, 1.59], [1.0, 2.07], [1.3, 2.39], [1.6, 2.27], [1.7, 2.04], [1.9, 2.08], [2.1, 2.14], [2.4, 2.05]], "band's_warnings": ["neb_end_point"], "other_bands'_tops_eV": ["2.83 (unfinished)", "3.27 (unfinished)", "3.31 (unfinished)", "3.58 (unfinished)"], "moved_with_spin": false, "rise_in_the_cell's_pressure_from_start_to_top_GPa": 0.74}}, {"cell": 3, "solution_energy_eV": {"r²SCAN": -0.8, "PBEsol": -0.85, "RPBE": -0.56}, "barrier_eV": {"r²SCAN": 2.97, "PBEsol": 3.02, "RPBE": 2.63}, "top_over_the_element_eV": {"r²SCAN": 2.17, "PBEsol": 2.17, "RPBE": 2.07}, "end_over_start_eV": {"r²SCAN": 2.8, "PBEsol": 2.88, "RPBE": 2.44}, "log10_of_the_hop's_rate_per_s": {"100 °C": {"r²SCAN": -27.2, "PBEsol": -27.9, "RPBE": -22.6, "spread": 5.3}, "400 °C": {"r²SCAN": -9.1, "PBEsol": -9.5, "RPBE": -6.5, "spread": 3.0}}, "in_r²SCAN": {"start's_distance_from_the_void_Å": 0.8, "at_the_start": {"neighbours": {"N": {"count": 2, "shortest_Å": 2.07, "mean_Å": 2.09}, "Ta": {"count": 12, "shortest_Å": 2.69, "mean_Å": 3.03}}, "charge_e": 1.21, "volume_Å³": 10.4, "moment_μB": 0.0}, "host_atoms_displaced_over_1_Å_at_the_start": {"N": 2, "Ta": 4}, "rise_in_the_cell's_pressure_on_insertion_GPa": 1.27, "estimated_change_at_a_relaxed_volume_eV": {"solution_energy": -0.03, "barrier": -0.1}, "at_the_top": {"neighbours": {"N": {"count": 1, "shortest_Å": 2.04, "mean_Å": 2.04}, "Ta": {"count": 12, "shortest_Å": 2.69, "mean_Å": 3.05}}, "charge_e": 1.2, "volume_Å³": 11.0, "moment_μB": 0.0}, "moving_most_across_the_top": "Ta, 2.9 Å from the guest", "at_the_end": {"neighbours": {"N": {"count": 1, "shortest_Å": 1.99, "mean_Å": 1.99}, "Ta": {"count": 11, "shortest_Å": 2.77, "mean_Å": 3.02}}, "charge_e": 1.2, "volume_Å³": 11.5, "moment_μB": 0.0}, "jump_Å": 2.74, "neighbours_left_behind": 8, "other_atoms_that_moved_over_1_Å": ["Ta 3.2", "Ta 2.2", "Ta 1.2"], "band": [[0.0, 0.0], [0.1, 0.29], [0.3, 0.67], [0.4, 1.17], [0.7, 1.61], [1.2, 2.06], [1.8, 2.59], [2.3, 2.9], [2.4, 3.19], [2.6, 2.91], [2.7, 2.83]], "other_bands'_tops_eV": ["3.54 (unfinished)", "3.78 (unfinished)", "4.80 (unfinished)"], "moved_with_spin": false, "rise_in_the_cell's_pressure_from_start_to_top_GPa": 1.22}}, {"cell": 3, "took_the_site_of_a_host_atom": "Ta", "solution_energy_eV": {"r²SCAN": -0.79, "PBEsol": -0.66, "RPBE": -0.7}, "barrier_eV": {"r²SCAN": 2.59, "PBEsol": 2.47, "RPBE": 2.35}, "top_over_the_element_eV": {"r²SCAN": 1.8, "PBEsol": 1.81, "RPBE": 1.65}, "end_over_start_eV": {"r²SCAN": -0.05, "PBEsol": -0.14, "RPBE": -0.06}, "log10_of_the_hop's_rate_per_s": {"100 °C": {"r²SCAN": -22.1, "PBEsol": -20.5, "RPBE": -18.9, "spread": 3.2}, "400 °C": {"r²SCAN": -6.3, "PBEsol": -5.4, "RPBE": -4.5, "spread": 1.8}}, "in_r²SCAN": {"start's_distance_from_the_void_Å": 2.3, "at_the_start": {"neighbours": {"N": {"count": 1, "shortest_Å": 2.15, "mean_Å": 2.15}, "Ta": {"count": 13, "shortest_Å": 2.89, "mean_Å": 3.15}}, "charge_e": 1.21, "volume_Å³": 11.9, "moment_μB": 0.0}, "host_atoms_displaced_over_1_Å_at_the_start": {"N": 3, "Ta": 7}, "rise_in_the_cell's_pressure_on_insertion_GPa": 2.41, "estimated_change_at_a_relaxed_volume_eV": {"solution_energy": -0.13, "barrier": -0.01}, "at_the_top": {"neighbours": {"N": {"count": 2, "shortest_Å": 2.22, "mean_Å": 2.28}, "Ta": {"count": 13, "shortest_Å": 2.5, "mean_Å": 3.13}}, "charge_e": 0.98, "volume_Å³": 11.5, "moment_μB": 0.0, "atoms_near": "N -0.59 1.96 0.84; N -1.02 1.11 -1.79; Ta 2.29 0.96 -0.31; Ta -2.46 1.18 -0.05; Ta 1.39 -1.92 -1.50; Ta -1.64 -1.78 1.46; Ta -1.16 0.94 2.52; Ta 0.85 0.93 -2.76; Ta 0.66 -1.40 2.70; Ta -0.42 2.93 -1.00; Ta -1.87 -0.60 -2.52; Ta 2.74 -1.84 0.76"}, "moving_most_across_the_top": "Ta, 2.5 Å from the guest", "at_the_end": {"neighbours": {"N": {"count": 1, "shortest_Å": 2.17, "mean_Å": 2.17}, "Ta": {"count": 12, "shortest_Å": 2.7, "mean_Å": 3.05}}, "charge_e": 1.05, "volume_Å³": 11.6, "moment_μB": 0.0}, "jump_Å": 2.81, "neighbours_left_behind": 8, "other_atoms_that_moved_over_1_Å": ["Ta 2.9", "Ta 2.8"], "band": [[0.0, 0.0], [0.1, 0.58], [0.7, 1.26], [1.1, 1.84], [1.4, 2.57], [1.9], [2.2, 1.88], [2.4, 1.37], [2.5, 0.86], [2.6, 0.44], [2.8, 0.02]], "other_bands'_tops_eV": ["3.31 (unfinished)", "3.43 (unfinished)", "3.96 (unfinished)", "3.59 (unfinished)"], "moved_with_spin": false, "rise_in_the_cell's_pressure_from_start_to_top_GPa": 0.09}}], "run_times": ["a search for paths on the learned potential PET-MAD-S 1.6 (101 atoms): 5,363 s on 16 vCPUs (AMD EPYC).", "r²SCAN relaxations and elastic bands in our DFT code, for a guest in a void, 25 runs (101 atoms): 25 to 142 s each on one H100.", "searches for saddles and their ends with a learned potential, and not DFT, 11 runs (101 atoms): 8 to 119 s each on one shared H100.", "searches for lower electronic states, and single points in r²SCAN, PBEsol and RPBE, in our DFT code, 7 runs (100 to 101 atoms): 65 to 188 s each on one H100.", "a search for paths on the learned potential PET-MAD-S 1.6, 5 runs (101 atoms): 870 to 1,515 s each on 4 vCPUs (AMD EPYC, Intel Xeon).", "r²SCAN relaxation of an element's crystal in our DFT code (2 atoms): 12 s on 8 vCPUs (AMD EPYC).", "PBEsol relaxation of an element's crystal in our DFT code (2 atoms): 8 s on 8 vCPUs (AMD EPYC).", "RPBE relaxation of an element's crystal in our DFT code (2 atoms): 8 s on 8 vCPUs (AMD EPYC).", "searches for lower electronic states, and single points in r²SCAN, PBEsol and RPBE, in our DFT code, 2 runs (100 atoms): 51 to 53 s each on one H200."]}